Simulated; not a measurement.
{"formula": "HoNi9In2", "space_group": "P4/mbm", "property": "Bader charges", "method": {"name": "r²SCAN, with Bader's analysis of the density", "program": "our DFT code", "known_error": "In our tests on ten compounds of lanthanides with 4f in the core, our DFT code's charge on the lanthanide was 0.03 to 0.08 e higher than VASP's, and no other element's differed by more."}, "notes": ["Sites are numbered by element in the order of the structure's list, and are given only where an element's atoms differ by 0.05 e or more.", "A Bader charge is not an oxidation state: in a salt it's usually smaller, and in an alloy it also counts how the atoms share the space.", "Our own script averages the atoms' charges, and gives any maximum of the density on a bond between two like atoms of a non-metal or metalloid to those atoms.", "Electrons between the atoms, as in an electride, count as an atom's unless the density has a maximum there.", "The remaining notes are on the crystal's structure and ground state.", "Ho is calculated as trivalent, with its 4f electrons held in the core, so their moment and levels are left out. Its PAW file is pslibrary's, regenerated with an added f projector that was set by agreement with VASP.", "r²SCAN can give a metal moments that are too large, or that the real one lacks, and can choose the wrong order."], "structure": {"cell": {"a": 8.132, "c": 4.831}, "sites": [["Ho", "2a", 0, 0, 0], ["Ni", "2c", 0, 0.5, 0.5], ["Ni", "8j", 0.0639, 0.2057, 0.5], ["Ni", "8k", 0.1764, 0.6764, 0.2517], ["In", "4g", 0.3752, 0.8752, 0]], "relaxed_in": "r²SCAN", "starting_structure": "a calculated one from the Materials Project"}, "values": {"mean_charges_e": {"Ho": 1.65, "Ni": -0.27, "In": 0.41}, "charges_of_unlike_sites_e": {"Ni1": -0.17, "Ni2": -0.23, "Ni3": -0.35}, "mean_basin_volumes_Å3": {"Ho": 15.3, "Ni": 12.5, "In": 16.1}}, "ground_state": {"method": "r²SCAN", "program": "our DFT code", "energy_above_hull_meV_per_atom": 13, "magnetic_order_without_4f_moments": "antiferromagnetic"}, "run_times": {"this_property": ["Our DFT code, r²SCAN single point with Bader charges (48 atoms, 150 k-points, spin-polarised): 3.0 min on 16 vCPUs (AMD EPYC)."]}}